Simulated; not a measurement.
{"formula": "Ca3SnBr8", "space_group": "R-3m", "property": "Bader charges", "method": {"name": "r²SCAN+rVV10, with Bader's analysis of the density", "program": "our DFT code", "known_error": "In our tests on over 100 crystals, our DFT code's and VASP's mean charges of an element differed by 0.01 e in the median, and by about 0.3 e at most, in perchlorates, where our DFT code's match a calculation with all the electrons."}, "notes": ["Sites are numbered by element in the order of the structure's list, and are given only where an element's atoms differ by 0.05 e or more.", "A Bader charge is not an oxidation state: in a salt it's usually smaller, and in an alloy it also counts how the atoms share the space.", "Our own script averages the atoms' charges, and gives any maximum of the density on a bond between two like atoms of a non-metal or metalloid to those atoms.", "The values leave out spin–orbit coupling.", "The remaining notes are on the crystal's structure and ground state.", "The gap of a halide in r²SCAN+rVV10 is typically 25 to 35% too narrow, by our tests."], "structure": {"cell": {"a": 4.239, "c": 75.363}, "sites": [["Ca", "3a", 0, 0, 0], ["Ca", "6c", 0, 0, 0.0827], ["Sn", "3b", 0, 0, 0.5], ["Br", "6c", 0, 0, 0.1893], ["Br", "6c", 0, 0, 0.2713], ["Br", "6c", 0, 0, 0.3539], ["Br", "6c", 0, 0, 0.4366]], "relaxed_in": "r²SCAN+rVV10", "starting_structure": "a calculated one, made by putting other elements into a structure from the Materials Project or the Crystallography Open Database and relaxing it with the learned potential PET-OMat"}, "values": {"mean_charges_e": {"Ca": 1.56, "Sn": 1.17, "Br": -0.73}, "charges_of_unlike_sites_e": {"Br1": -0.59, "Br2": -0.78, "Br3": -0.78, "Br4": -0.78}, "mean_basin_volumes_Å3": {"Ca": 13.8, "Sn": 23.2, "Br": 40.4}}, "ground_state": {"method": "r²SCAN+rVV10", "program": "our DFT code", "energy_above_hull_meV_per_atom": 14, "magnetic_order": "none"}, "run_times": {"this_property": ["Our DFT code, r²SCAN+rVV10 single point with Bader charges (12 atoms, 121 k-points): 51 s on 4 vCPUs (Intel Xeon)."]}}